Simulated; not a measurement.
{"step": "RhCl3* → RhCl2* + Cl*", "covered_by": "C2H5*, 5 in the cell, or 5.0 a nm²", "face": "Rh(111)", "about": "Part of a network of reactions for the thermal atomic layer deposition of Rh on itself. The slab was cut from the crystal at rev-vdW-DF2's lattice (a = 3.811 Å), and is 6.6 Å thick, with its lowest 50% of atoms held. In rev-vdW-DF2's tests of this slab with Cl, CO and an adatom, a finer k-mesh than the energies' moved an energy of adsorption by up to 0.01 eV (0.6%), a wider cell (where the site was the same) by 0.04 eV (2.1%), and more held layers by 0.06 eV (3.0%), where the percentages are of those energies' mean size. The clean slab has no moment in rev-vdW-DF2, but r²SCAN+rVV10 has a magnetic state that is 3 meV an atom lower, which isn't used.", "method": "Plane-wave PAW DFT in our DFT code. rev-vdW-DF2 made the structures and vibrations, from starts that learned potentials proposed, and r²SCAN+rVV10, optB88-vdW and RPBE are single points on those structures. optB88-vdW is close kin to rev-vdW-DF2, so their agreement shows little. RPBE has no dispersion, so it binds large fragments too weakly, to the slab and to each other. A star marks what is adsorbed. Energies are electronic, with no zero-point energy unless they say so. PET-MAD ran with D3 dispersion. The slab is Rh64, with its lowest 32 atoms held, in a cell of 1.01 nm² by 25 Å, with a dipole correction. Its k-mesh is 2×2 shifted for structures and 3×3 shifted for energies, which are extrapolated from a Gaussian smearing of 0.2 eV. Each energy had a search for lower electronic states. rev-vdW-DF2's also tested for a magnet, and the other methods have spin only where it found one. In a bond or a structure the slab's atoms are marked (s) and the layer's (l), and z is from the slab's highest atom under the layer alone. Atoms count as bonded within 1.22 times the sum of their covalent radii plus 0.1 Å, and hollows of different stacking aren't told apart. Wavenumbers are with the slab held still, so by the reduced mass the stretch of a bond to one of its atoms is too low, by up to about half where that atom is much the lighter. The layer is held still too, so the stretch of a heavy atom's bond to one of its light atoms can be several times too low. The layer's copies are spectators, and whatever the equation names is added to them. Every structure has that same count, which stay whole on the slab but are arranged anew, and its energy is taken against the layer alone, as its own search arranged it, which needn't be the lowest way. What is added can squeeze the spectators into the rest of a small cell, which can cost more than on a wide face at this coverage. Only a metal atom that is added, bare or in a complex, may bond to spectators, and not if one of its ligands is their like. Any other bond to one counts as another species, and so as another step. Whether such a layer would form, or last at a process's temperature, isn't tested here. Each reactant and product is at its lowest found, in a cell of its own with the whole layer. But RhCl3* was sought by landing the free molecule, so a lower form may lie behind a barrier. A path may pass through such a form, and the values still count from the given one.", "the_layer_alone_in_rev-vdW-DF2": {"copies_by_their_bonds": {"C to 1 Rh": 5}}, "search": "The learned potential PET-MAD began 18 scans and 40 guesses with the bonds half made, tried tops in 80 further arrangements of the spectators, and refined the lowest. DFT tried 4 of its lowest paths, and a lower one may exist. Moves between sites, of the spectators too, are taken to be faster than the step.", "known_errors": ["Against 15 barriers of small molecules on Ru, Rh, Ir and NiAl, derived from measurements (three are those of functionals that match molecular beams, one of them RPBE), the mean absolute error was 0.41 eV (46% of the mean size) in rev-vdW-DF2, 0.50 (55%) in r²SCAN+rVV10, 0.35 (39%) in optB88-vdW and 0.16 (18%) in RPBE. On average rev-vdW-DF2 put the 7 from the gas 0.56 eV (77%) too low, the 5 splittings on the surface 0.29 eV (31%) too low and the 3 recombinations 0.28 eV (22%) too high. In rev-vdW-DF2, 29 differences between them of over 0.2 eV (0.87 on average) were 58% off, and 86% had the right sign. So rev-vdW-DF2 missed our pass mark (0.2 eV and 25%, with differences under 50% off and 85% right in sign). RPBE met it. Trends between faces are barely tested. No measured case had a halogen, a precursor or a large ligand, or was on Mo or a silicide.", "In all 26 whole reactions that were checked against tabulated enthalpies (of metal halides, carbonyls and RuO₄), all four methods put the way from the gaseous precursor to the film too far uphill, by a mean 1.6 to 1.9 eV a molecule (47% to 57% of the mean size). Their spread doesn't show this error, and how it's shared among the steps is unknown.", "That check is of clean faces. Among spectators only two values were checked, water's binding among O on Ru and CO's barrier to burning among O on Rh (with 0.44 of a layer, against the measured 0.5), and the mean absolute error was 0.18 eV (20% of the mean size) in rev-vdW-DF2, 0.33 (37%) in r²SCAN+rVV10, 0.18 (21%) in optB88-vdW and 0.27 (30%) in RPBE. These are too few for a pass.", "A lower arrangement may exist. A fragment that is no step's reactant has seldom had such a start.", "Of 161 random states and tops on covered faces, a search twice as long from another seed found one lower by over 0.1 eV for 29 (18%), by 1.12 eV at most, and only a higher one for 25. It found one for 1 of the 2 that had none.", "In 14 random cases with no spin in the narrower cells, VASP's r²SCAN+rVV10 gave the saddles' heights over their two ends within 0.008 eV of this program's on average (1.0% of their mean size), and 0.04 eV at worst."], "outcome": "On the lowest proposed path DFT found no saddle, and its products relaxed straight back to the reactants. The path may rise further, so the barrier is a lower bound for it. The top is no stationary point: DFT relaxed it with its reacting coordinates held where PET-MAD's path was highest, and with springs on any other bond within the adsorbate that was about to part.", "top_above_the_reactants_eV": {"covered": {"rev-vdW-DF2": 0.23, "r²SCAN+rVV10": 0.21, "optB88-vdW": 0.22, "RPBE": 0.27, "range": "0.06 eV, 26% of their mean size (0.02 eV without RPBE)"}, "clean": {"rev-vdW-DF2": 0.36, "r²SCAN+rVV10": 0.28, "optB88-vdW": 0.37, "RPBE": 0.42}}, "top_above_the_free_molecule_eV": {"covered": {"rev-vdW-DF2": -3.58, "r²SCAN+rVV10": -3.97, "optB88-vdW": -3.47, "RPBE": -1.13, "range": "2.84 eV, 93% of their mean size (0.50 eV without RPBE)", "signs": "agree"}, "clean": {"rev-vdW-DF2": -4.56, "r²SCAN+rVV10": -5.04, "optB88-vdW": -4.51, "RPBE": -2.68}}, "entrance": "PET-MAD pressed the molecule through the layer onto the slab and lifted it off in several ways, and DFT relaxed only the highest point of the lowest one or two, with the height of its centre held and springs that keep its bonds from stretching far, which can raise it. A point whose layer then moved by over 0.8 Å is passed over, so the easiest way in may be lower. It lay 5.3 Å from the slab, and at -0.70 eV against the free molecule in rev-vdW-DF2. So no clear barrier over the gas was seen, but the potential may hide one further in. The layer moved by up to 0.3 Å in that relaxation, so a point further in may lie higher.", "rates": {"about": "By transition-state theory, at kT/h over the highest in free energy of the top and the two sides, with no tunnelling, diffusion or count of equivalent paths. Where two fragments meet, a constant is per site, and is to be multiplied by both coverages. The adsorbate's atoms vibrate harmonically on a rigid slab, with imaginary modes and those under 50 cm⁻¹ raised to that, which understates the entropy of what is loosely bound. They leave out the layer's own vibrations and the entropy of its arrangements. The products apart have no energy here, so no rise to them is counted.", "°C": [200, 300, 400], "forward": {"rev-vdW-DF2_zero_point_change_to_the_top_eV": 0.0, "rev-vdW-DF2_prefactor_over_the_top_at_300_°C_per_s": "1.8e+12", "log10_rate_constant_per_s": {"rev-vdW-DF2": [9.8, 10.3, 10.6], "r²SCAN+rVV10": [10.1, 10.4, 10.7], "optB88-vdW": [9.9, 10.3, 10.6], "RPBE": [9.4, 9.9, 10.3], "range": [0.7, 0.5, 0.4], "range_without_RPBE": [0.3, 0.1, 0.1]}}, "from_the_gas": {"about": "Of an ideal gas that is trapped at every collision, and then either leaves or takes this step, on 15 sites a nm². It assumes a free way to where the path begins, which may be a ready hole in the layer, so the real chance may be orders of magnitude lower.", "collisions_per_site_and_s_at_10_Pa": [5600.0, 5100.0, 4700.0], "log10_chance_per_collision_if_the_way_in_is_free": {"rev-vdW-DF2": [0.0, 0.0, 0.0], "r²SCAN+rVV10": [0.0, 0.0, 0.0], "optB88-vdW": [0.0, 0.0, 0.0], "RPBE": [0.0, 0.0, 0.0], "range": [0.0, 0.0, 0.0], "range_without_RPBE": [0.0, 0.0, 0.0]}}}, "in_rev-vdW-DF2": {"apart": {"RhCl3*": "Rh to 3 Rh; Cl to 2 Rh; Cl to 1 Rh"}, "along_the_path": {"before": {"eV_against_the_top_on_the_structures_mesh": -0.21, "parting_Rh1–Cl3_Å": 2.42, "bonded": "Rh to 3 Rh; Cl to 2 Rh; Cl to 1 Rh"}, "top": {"eV_against_the_top_on_the_structures_mesh": 0.0, "parting_Rh1–Cl3_Å": 3.21, "bonded": "Rh to 3 Rh; Cl to 3 Rh; Cl to 1 Rh"}}, "at_the_top": {"bonds_to_the_slab_Å": {"Rh1–Rh(s)": [2.47, 2.5, 2.87], "Cl3–Rh(s)": [2.4, 2.42, 2.45], "Cl4–Rh(s)": [2.36]}, "own_bonds_Å": {"Rh1–Cl2": 2.3, "Rh1–Cl4": 2.28}, "bader_charge_e": -0.79, "bader_charges_e": {"Rh1": 0.41, "Cl2": -0.48, "Cl3": -0.37, "Cl4": -0.35}, "work_function_eV": {"the_layer_alone": 4.33, "with_it": 5.16}, "wavenumbers_cm-1": "51 60 81 104 128 143 153 177 216 242 298 320", "to_the_nearest_spectators_Å": ["Rh1–H(l) 2.43", "Cl3–H(l) 2.47", "Cl4–H(l) 2.54"], "structure_Å": "Rh1 0.00 0.00 1.88; Cl2 -0.01 -0.66 4.08; Cl3 -1.35 -2.91 1.68; Cl4 -0.14 2.25 2.24; Rh(s) 0.07 -2.10 -0.07; Rh(s) -1.40 0.18 -0.15; Rh(s) 1.41 0.18 -0.18; Rh(s) -1.33 -4.49 -0.19; Rh(s) -2.71 -2.13 -0.17; Rh(s) 0.02 2.52 -0.10; H(l) 1.61 -1.79 2.20; H(l) -3.19 -3.62 3.16; H(l) 2.14 1.64 3.19"}}, "notes": ["On the clean face, the saddle's mode hardly changes the reacting Rh–Cl distance, so it's mainly another motion, such as a turn, a slide or an approach to the slab."], "doubts": ["Some of these results are doubtful; see the notes after them."], "notes_on_the_results": {"doubts": ["In rev-vdW-DF2 4 of 6 starts of RhCl3* didn't stay as they were. The lowest of those bonded to a spectator, or changed or pushed off one, 0.58 eV below the given state, which may be short-lived.", "On PET-MAD 6 of 56 starts of RhCl3* broke up, so it may split where it reaches the slab, as most of those starts put it in a ready hole in the layer. Its state is only the lowest that stayed whole.", "In rev-vdW-DF2 2 of 5 starts of RhCl3* on the clean face didn't stay as they were. The lowest of those became RhCl2* + Cl*, 0.22 eV below the given state, which may be short-lived.", "On PET-MAD 87 of 112 starts of RhCl3* on the clean face broke up, so it may split as it lands. Its state is only the lowest that stayed whole."]}, "run_times": ["a search for a fragment's layers with the learned potential PET-MAD (141 atoms): 3,380 s on 16 vCPUs (AMD EPYC).", "anneals by molecular dynamics, and relaxations with a learned potential, and not DFT (99 atoms): 88 s on one shared H100.", "relaxations with a learned potential, and not DFT (99 atoms): 2 s on one shared H100.", "rev-vdW-DF2 relaxation of a slab in our DFT code, 4 runs (99 atoms): 61 to 155 s each on 16 vCPUs (AMD EPYC).", "rev-vdW-DF2 single point on a slab in our DFT code, with a search for lower electronic states, 3 runs (99 to 103 atoms): 55 to 627 s each on 16 vCPUs (AMD EPYC, Intel Xeon).", "a search for a fragment's poses with the learned potential PET-MAD (68 atoms): 788 s on 16 vCPUs (AMD EPYC).", "a search for a step's saddles with the learned potential PET-MAD, 2 runs (68 to 103 atoms): 606 to 3,245 s each on 16 vCPUs (AMD EPYC, Intel Xeon).", "a search for a fragment's poses among spectators with the learned potential PET-MAD (103 atoms): 1,123 s on 16 vCPUs (AMD EPYC).", "rev-vdW-DF2 search for a saddle and its ends in our DFT code, with the learned potential PET-MAD choosing the steps (103 atoms): 2,597 s on 16 vCPUs (Intel Xeon).", "r²SCAN+rVV10 single point on a slab in our DFT code, with a search for lower electronic states, 2 runs (99 to 103 atoms): 128 to 152 s each on 16 vCPUs (AMD EPYC).", "optB88-vdW single point on a slab in our DFT code, with a search for lower electronic states, 2 runs (99 to 103 atoms): 58 to 106 s each on 16 vCPUs (AMD EPYC, Intel Xeon).", "RPBE single point on a slab in our DFT code, with a search for lower electronic states, 2 runs (99 to 103 atoms): 36 to 45 s each on 16 vCPUs (AMD EPYC).", "rev-vdW-DF2 force constants of an adsorbate by finite differences in our DFT code (103 atoms): 356 s on 16 vCPUs (AMD EPYC)."]}